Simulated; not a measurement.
{"property": "charge levels of a point defect", "host": "zinc-blende CdTe", "formula": "CdTe", "space_group": "F-43m", "defect": "Br on a site of Te", "symbol": "Br_Te", "method": "The defects' values and the gaps are calculated by DFT, and not measured. The main ones are the hybrid HSE06's, with r²SCAN's beside them where those were obtained. The program is the DFT code, a plane-wave PAW code, at 420 eV, with one mean-value k-point in each supercell. In every functional the cell is held at r²SCAN's lattice, and the host's sites and the distances between them are r²SCAN's. At each charge r²SCAN relaxed many starts in the small cell (sites, bonds made or broken, spins and random moves), and the best of those in the main cell. HSE06 then relaxed the best few at the charges that might be stable, with further starts where a carrier might settle on one atom. Charged cells have Kumagai and Oba's correction (Phys. Rev. B 89, 195205), by our own code, with the static permittivity. Band edges are the perfect crystal's in the same functional, a hybrid's from a coarse mesh plus r²SCAN's change to a fine one, and they aren't shifted to the measured gap. As a check of the size, r²SCAN's lowest structures were relaxed again in the large cell. There is no spin–orbit coupling, dispersion term or vibrational energy. Each run's spin is collinear and fixed. Open shells with no net spin were tried only on dangling bonds in a covalent crystal, or where some moments had turned over by themselves. Holes on separate anions were mostly tried only with parallel spins, so their net spin is undecided.", "known_error": "Against 60 measured levels of pairs, most of them in Si and none a deep one in an oxide, this method's HSE06 missed by 0.09 eV on average and by at most 0.42, so close levels or spins may be in the wrong order, and 14 of the 60 came out metastable or at or beyond a band's edge. Against 18 measured binding energies HSE06 missed by 0.21 eV on average and by at most 0.74, nearly always binding too strongly. Other functionals' values weren't checked against measurements. Levels in wide-gap oxides and nitrides are probably less sure, since they move with the share of exact exchange. The large cell moved about 95% of r²SCAN's levels and bindings by 0.09 eV or less, though it tends to move a layered host's further. Searching 61 defects again, with three times the random moves, found a lower state in HSE06 for 5 of them, by 0.2 to 0.5 eV, and at 7 of 183 stable charges.", "definitions": "Each charge has the lowest sites, shape and spin that were found for it, so a level may join states on unlike sites. Levels are thermodynamic. Stable charges, structures and unlabelled values are HSE06's. A level at or just beyond an edge is of a localised state, and may lie inside the real gap, above all where HSE06's is too narrow. Another functional's values are for the same charges, from its own valence band, and may lie outside its own gap. They're left out where no such state was obtained in it, or its lowest isn't counted. A state isn't counted if a carrier has over 30% of its weight spread on the far half of the atoms, so shallow, hydrogen-like levels are missing, and such a donor or acceptor shows as charged across the gap. Nor is one in which the host breaks down at an extreme charge, by joining its anions with more holes than the parts bring or by further atoms leaving their sites, though most that have a milder charge's shape do count, as do most pairs with v_O at +2. Such states weren't searched in full. A state's energy is its cell's less the perfect cell's, with its electrons exchanged at the valence band's top and no reservoir for its atoms. Its nearest atoms are in Å from its middle. An atom's moment is the spin in its share of the cell, which can be a neighbour's dangling bond's. A small v is a vacancy.", "notes_with_values_in_HSE06_unless_they_name_another_method": [], "band_gap_eV": {"HSE06": 1.51, "r2SCAN": 1.17}, "stable_charges_in_HSE06": [1], "charge_transition_levels": [], "states": [{"method": "HSE06", "charge": 1, "stable_for_fermi_levels_eV": [0.0, 1.51], "net_spin_μB": 0, "structure": "One Br lies on a 4-fold site of Te, with 4 Cd at 2.96 to 3.03 Å.", "energy_eV": {"HSE06": 4198.24}, "of_which_Kumagai_Oba_correction_eV": 0.072, "nearest_atoms": ["Br 0.00 0.00 0.00", "Cd 1.70 -1.72 1.71", "Cd 1.70 1.72 -1.72", "Cd -1.76 -1.74 -1.73", "Cd -1.76 1.74 1.74"]}], "search": {"charges_tried": [-1, 0, 1, 2, 3], "r2SCAN_relaxations_in_the_small_cell": 275, "r2SCAN_relaxations_in_the_main_cell": 14, "HSE06_relaxations": 1}, "host_crystal": {"lattice": "relaxed in r²SCAN", "primitive_cell_Å": ["3.2787 -3.2787 0.0000", "-3.2787 0.0000 -3.2787", "3.2787 3.2787 0.0000"], "atoms_Å": ["Cd 0.0000 0.0000 0.0000", "Te 1.6394 -1.6394 -1.6393"], "static_permittivity_in_r2SCAN_xx_yy_zz": [10.7, 10.7, 10.7], "supercells": {"small": {"atoms": 64, "nearest_image_Å": 13.1}, "main": {"atoms": 216, "nearest_image_Å": 19.7, "matrix": [[-3, -6, -3], [-3, 0, 3], [-3, 0, -3]], "k_point": [0.23, -0.23, -0.25]}, "large": {"atoms": 304, "nearest_image_Å": 24.1}}}, "run_times": ["search of many r²SCAN relaxations, four at a time, in the small cell, 5 runs (64 atoms): 2,319 to 5,039 s each on 16 vCPUs (AMD EPYC).", "r²SCAN relaxation, in the main cell, 15 runs: 7 to 38 s each on one H100.", "HSE06 band edges, in the primitive cell (2 atoms): 16 s on 32 vCPUs (AMD EPYC).", "r²SCAN band edges, in the primitive cell, 2 runs (2 atoms): 8 to 29 s each on 32 vCPUs (AMD EPYC).", "HSE06 relaxation, in the main cell, 2 runs: 28 to 29 s each on one H100.", "r²SCAN relaxation, in the large cell, 2 runs: 12 to 16 s each on one H100."]}